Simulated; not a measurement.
{"formula": "Ni3FeS4", "space_group": "P-43m", "property": "band gap", "method": {"name": "HSE06, without phonons or spin–orbit coupling", "program": "dft", "known_error": "In our tests HSE06 and r²SCAN disagreed on which magnets are half-metals, as on Co₂MnSi and Co₂FeSi, and we have no test of one spin's gap against measurement."}, "notes": ["HSE06 exaggerates a metal's splitting of the spins, and can make a half-metal of one that really has no such gap, or no moments.", "The calculation keeps the crystal's symmetry, so it could miss a gap that needs orbitals or charges to order, or atoms to pair.", "The remaining notes are on the crystal's structure and ground state.", "Without a U, r²SCAN can turn an insulating sulfide or selenide with moments into a metal, as r²SCAN did GaV₄S₈ in our tests, though most such metals had no gap in HSE06 either.", "r²SCAN can give a metal moments that are too large, or that the real one lacks, and can choose the wrong order."], "caution": "Some of these results are doubtful; see the notes after them.", "structure": {"cell": {"a": 5.147}, "sites": [["Ni", "3c", 0, 0.5, 0.5], ["Fe", "1b", 0.5, 0.5, 0.5], ["S", "4e", 0.2554, 0.2554, 0.2554]], "relaxed_in": "r²SCAN", "starting_structure": "a calculated one from the Open Quantum Materials Database"}, "values": {"band_gap_eV": 0.0, "gap_of_one_spin_eV": 1.76}, "ground_state": {"method": "r²SCAN", "program": "dft", "energy_above_hull_meV_per_atom": 43, "band_gap_eV": 0.0, "magnetic_order": "ferrimagnetic"}, "notes_on_the_results": {"notes": ["It is a half-metal in HSE06: the minority spin has a gap of 1.76 eV, with the Fermi level about 0.3 eV above the gap's lower edge.", "The moments change markedly in HSE06: one on Fe is 3.11 μB, against 2.26 μB in r²SCAN.", "In r²SCAN it isn't a half-metal."]}, "run_times": {"this_property": ["HSE06 single point with band energies, 2 runs (8 atoms, 108 k-points, bands at 4 k-points, spin-polarised): 1.9 to 3.5 min each on 16 vCPUs (AMD EPYC).", "PBEsol+U single point, 6 runs (8 atoms, 3×3×3 k-mesh, spin-polarised): 3 to 7 s each on 4 vCPUs, summing to 31 s.", "PBEsol+U search for the lowest filling of the orbitals (8 atoms, 3×3×3 k-mesh, spin-polarised, light settings): 14 s on 4 vCPUs (Intel Xeon Platinum 8259CL).", "Together these used 90 vCPU-minutes."]}}